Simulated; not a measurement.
{"material": "amorphous Ge₄₈S₅₂", "family": "infrared chalcogenide glasses", "design": {"base": "S", "second": "Ge", "second_percent": 48, "third": null, "third_percent": 0, "fourth": null, "fourth_percent": 0}, "nominal_atomic_percent": {"Ge": 48.0, "S": 52.0}, "method": "One cell of this glass, which learned potentials quenched from the melt and DFT then relaxed. One cell's values scatter about the glass's. The melts were cooled under a load, which was chosen to bring six trial glasses near their measured densities. So fast a quench leaves more disorder than a real glass has, and the composition may really crystallise or unmix. VASP then calculated the cells in r²SCAN+rVV10 at one k-point, without spin. A cell counts as relaxed if no force is over 0.15 eV/Å. A learned potential proposes how the ions follow a strain or a field, and directions in which it slides are pinned. That can leave one cell's modulus a fifth too high. The moduli are Voigt's averages, an upper bound. Neighbours are counted within 0.4 Å of the sum of their covalent radii but not across four-membered rings, and their means are over the atoms. The mean bond length averages each kind of bond's median. The formation energy is from the elements' crystals and molecules, whose runs had their own cutoff and k-meshes, with no correction. The electrons' responses are plain r²SCAN's. The spectrum is of independent electrons on a finer mesh, with the empty bands raised by HSE06's shift. Tauc's line is fitted where α is 100,000 to 400,000 per cm. The index is at 1550 nm, from that spectrum alone. The index leaves out the defects' absorption, below the Tauc gap or under 0.25 eV in r²SCAN. A nearly gapless cell's index can be a fifth from the others'.", "check_against_measurements": {"summary": "Against measurements on chalcogenide films and glasses, this method's mean error, and its root-mean-square error in a change, were: density 3% low and 4% (32 cases, and 1 with no value); Young's modulus 14% low and 20% (32 cases); index 7% high and 11% (18 cases); dielectric constant κ 4% high and 24% (8 cases, and 2 with no value); Tauc gap 22% low and 29% (27 cases). Over amorphous materials of all sorts, they were 1% high and 2% for 50 bond lengths, and 1% high and 13% for 53 coordination numbers. Between like materials the Tauc gap did no better than predicting no change. There were too few cases to judge dielectric constant κ. No formation energy or thermal conductivity was compared.", "properties": {"density": {"bar": "met", "least_change_taken_as_resolved": "10%"}, "Young's modulus": {"bar": "missed, with an error in a change of 20%, against a bar of 13% and 44% for predicting no change", "least_change_taken_as_resolved": "22%"}, "refractive index": {"bar": "missed, with an error in a change of 11%, against a bar of 3.5% and 22% for predicting no change", "least_change_taken_as_resolved": "13%"}, "mean bond length": {"bar": "missed, with an error in a change of 2.7% among films, against a bar of 2% and 22% for predicting no change", "least_change_taken_as_resolved": "4%"}, "mean coordination number": {"bar": "missed, with an error in a change of 13% (15% among films), against a bar of 10% and 69% for predicting no change", "least_change_taken_as_resolved": "17%"}}, "failed": {"Tauc gap, between like materials": "an error in a change of 29%, against a bar of 9% and 24% for predicting no change"}}, "atoms_in_the_cell": {"Ge": 48, "S": 52}, "density_g_per_cm3": 3.534, "youngs_modulus_gpa": 29.323, "mean_coordination": 2.86, "mean_bond_length_angstrom": 2.344, "formation_energy_ev_per_atom": -0.173, "refractive_index": 3.051, "tauc_gap_ev": 1.056, "bulk_modulus_gpa": 22.425, "shear_modulus_gpa": 11.436, "hse06_gap_between_levels_at_gamma_ev": 0.546, "failures": ["It gave no response to a field. Its gap in r²SCAN is under 0.25 eV, which is too narrow for a finite field."], "structure_from_the_learned_potential": {"cubic_cell_side_angstrom": 13.399, "positions_angstrom": {"Ge": [[3.063, 1.415, 2.931], [5.181, 11.571, 0.888], [8.45, 9.535, 0.41], [11.778, 10.513, 8.973], [12.961, 10.826, 5.203], [13.017, 5.912, 5.549], [9.726, 11.285, 4.857], [11.393, 5.682, 3.548], [3.503, 5.578, 5.955], [10.201, 0.793, 1.75], [11.615, 5.627, 11.531], [3.806, 4.135, 3.876], [9.848, 0.24, 7.1], [0.275, 3.641, 6.563], [9.239, 3.571, 12.458], [8.596, 12.565, 11.366], [11.077, 3.219, 4.31], [7.036, 8.681, 4.173], [5.667, 8.574, 12.343], [0.567, 5.737, 9.023], [8.365, 2.678, 9.804], [3.035, 5.702, 8.43], [13.279, 7.233, 0.784], [11.444, 10.16, 0.396], [6.751, 5.389, 11.906], [3.096, 8.22, 3.708], [9.245, 1.772, 5.17], [10.626, 8.26, 3.481], [1.938, 12.662, 0.106], [1.337, 12.596, 9.692], [6.943, 1.729, 1.572], [3.426, 11.591, 3.519], [6.301, 4.827, 1.496], [8.182, 3.99, 7.658], [5.817, 11.038, 9.379], [11.885, 12.371, 1.528], [11.883, 12.155, 7.167], [2.519, 9.23, 10.13], [4.75, 9.257, 6.874], [12.559, 7.139, 7.629], [6.786, 0.86, 8.919], [3.307, 2.229, 8.643], [8.197, 7.215, 6.79], [10.247, 6.619, 8.101], [8.167, 10.378, 10.202], [12.867, 11.47, 10.957], [9.638, 4.943, 1.311], [12.264, 1.433, 10.278]], "S": [[11.654, 12.345, 3.873], [8.96, 9.976, 3.057], [2.722, 11.165, 8.724], [8.37, 6.778, 4.607], [11.411, 12.978, 11.672], [2.844, 10.101, 5.076], [3.526, 0.853, 0.861], [10.212, 4.673, 6.905], [8.562, 0.461, 3.372], [9.811, 5.896, 10.193], [4.8, 7.409, 5.304], [0.348, 6.211, 11.18], [13.218, 5.49, 2.268], [12.636, 2.03, 5.471], [11.029, 6.879, 13.268], [0.268, 0.277, 1.329], [11.374, 2.626, 2.138], [7.332, 9.295, 6.576], [5.809, 3.51, 13.185], [7.876, 12.672, 7.661], [12.509, 9.078, 2.202], [6.092, 12.993, 10.685], [5.583, 11.913, 3.222], [2.314, 1.127, 10.378], [7.813, 3.692, 2.669], [8.861, 1.475, 13.391], [7.792, 8.514, 11.535], [11.058, 9.306, 5.523], [7.681, 6.362, 0.661], [4.524, 5.714, 2.428], [13.255, 3.647, 8.776], [3.967, 7.766, 8.763], [8.113, 11.803, 0.086], [7.392, 2.742, 5.943], [10.272, 1.715, 8.862], [4.988, 2.239, 3.826], [5.955, 9.22, 1.064], [4.533, 10.179, 11.274], [1.869, 3.29, 3.154], [13.365, 0.197, 8.139], [4.904, 1.038, 7.649], [4.724, 6.618, 12.19], [2.774, 10.821, 1.511], [6.776, 5.769, 7.758], [4.059, 4.107, 9.666], [11.528, 3.433, 12.073], [0.004, 9.127, 8.132], [2.406, 2.782, 6.62], [1.7, 6.875, 5.321], [0.059, 10.113, 12.579], [2.27, 13.287, 4.328], [9.894, 9.328, 9.151]]}}, "structure_relaxed_by_dft": {"cubic_cell_side_angstrom": 13.428, "positions_angstrom": {"Ge": [[3.059, 1.404, 2.973], [5.207, 11.617, 0.864], [8.465, 9.526, 0.471], [11.854, 10.509, 8.99], [13.008, 11.001, 5.169], [12.991, 5.91, 5.491], [9.755, 11.337, 4.894], [11.383, 5.642, 3.436], [3.496, 5.559, 5.971], [10.12, 0.772, 1.734], [11.665, 5.668, 11.574], [3.82, 4.121, 3.922], [9.886, 0.246, 7.146], [0.229, 3.617, 6.555], [9.218, 3.588, 12.457], [8.666, 12.662, 11.396], [11.109, 3.186, 4.358], [7.088, 8.68, 4.22], [5.695, 8.609, 12.344], [0.601, 5.764, 9.031], [8.399, 2.652, 9.844], [3.077, 5.758, 8.436], [13.376, 7.266, 0.796], [11.464, 10.138, 0.303], [6.806, 5.448, 11.98], [3.126, 8.139, 3.674], [9.27, 1.736, 5.183], [10.739, 8.342, 3.472], [1.905, 12.724, 0.077], [1.343, 12.632, 9.708], [6.874, 1.725, 1.486], [3.408, 11.578, 3.487], [6.316, 4.858, 1.517], [8.224, 3.999, 7.724], [5.847, 10.978, 9.307], [11.849, 12.402, 1.456], [11.902, 12.177, 7.211], [2.526, 9.268, 10.152], [4.711, 9.266, 6.863], [12.619, 7.15, 7.609], [6.788, 0.842, 8.988], [3.288, 2.267, 8.68], [8.233, 7.231, 6.833], [10.298, 6.691, 8.125], [8.188, 10.456, 10.245], [12.95, 11.507, 10.966], [9.647, 4.756, 1.402], [12.287, 1.439, 10.31]], "S": [[11.617, 12.428, 3.823], [8.999, 9.988, 3.114], [2.705, 11.194, 8.722], [8.372, 6.733, 4.67], [11.428, 12.989, 11.66], [2.781, 10.041, 4.989], [3.489, 0.903, 0.883], [10.24, 4.69, 6.967], [8.527, 0.447, 3.382], [9.879, 5.935, 10.218], [4.802, 7.349, 5.336], [0.389, 6.177, 11.216], [13.271, 5.468, 2.215], [12.647, 1.938, 5.52], [11.137, 6.969, 13.289], [0.223, 0.28, 1.334], [11.274, 2.651, 2.137], [7.364, 9.296, 6.622], [5.801, 3.526, 13.237], [7.893, 12.725, 7.708], [12.578, 9.14, 2.168], [6.074, 12.944, 10.671], [5.561, 11.944, 3.241], [2.31, 1.149, 10.406], [7.793, 3.669, 2.693], [8.791, 1.474, 13.404], [7.839, 8.565, 11.6], [11.167, 9.409, 5.52], [7.671, 6.411, 0.717], [4.481, 5.68, 2.413], [13.254, 3.687, 8.775], [4.018, 7.824, 8.781], [8.211, 11.805, 0.104], [7.436, 2.741, 6.014], [10.309, 1.749, 8.887], [4.987, 2.223, 3.872], [5.923, 9.252, 1.051], [4.557, 10.201, 11.256], [1.866, 3.281, 3.245], [13.413, 0.226, 8.153], [4.934, 1.151, 7.669], [4.743, 6.649, 12.167], [2.787, 10.858, 1.459], [6.838, 5.808, 7.887], [4.012, 4.143, 9.734], [11.527, 3.46, 12.117], [0.061, 9.152, 8.066], [2.372, 2.767, 6.644], [1.689, 6.844, 5.318], [0.134, 10.173, 12.614], [2.259, 13.271, 4.34], [9.984, 9.331, 9.239]]}}, "run_times": ["melt and quench on a learned NEP in LAMMPS, and an anneal on PET-MAD-S 1.6, 6 runs (100 atoms): 1,173 to 1,345 s each on 4 vCPUs (AMD EPYC).", "r²SCAN+rVV10 relaxation in VASP, 6 runs (100 atoms): 387 to 1,064 s each on 16 vCPUs (AMD EPYC, Intel Xeon).", "r²SCAN response to a field in VASP, 3 runs (100 atoms): 2,026 to 2,572 s each on 16 vCPUs (AMD EPYC).", "r²SCAN+rVV10 force constants in VASP, 3 runs (100 atoms): 483 to 905 s each on 16 vCPUs (AMD EPYC).", "r²SCAN+rVV10 elastic constants in VASP, 6 runs (100 atoms): 659 to 1,335 s each on 16 vCPUs (AMD EPYC, Intel Xeon).", "HSE06 levels in VASP, 4 runs (100 atoms): 108 to 222 s each on 16 vCPUs (AMD EPYC, Intel Xeon).", "r²SCAN optical spectrum in VASP, 4 runs (100 atoms): 519 to 815 s each on 16 vCPUs (AMD EPYC).", "r²SCAN response to a field in VASP, with no result: 93 s on 16 vCPUs (AMD EPYC)."]}